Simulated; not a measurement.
{"formula": "PuHO", "space_group": "P4/nmm", "property": "effective masses", "method": {"name": "r²SCAN without spin–orbit coupling or phonons, as the bare bands' conductivity masses, averaged over each edge's carriers at 300 K", "program": "The DFT code and BoltzTraP2 26.3.1", "known_error": "We have no test on magnets or on f bands, whose masses depend strongly on the functional."}, "notes": ["A carrier's mass is the harmonic mean over directions.", "The distance to the next band is the least at one k-point, among the states within 0.1 eV of the edge.", "The masses are averaged over magnetic domains.", "The moments are held in their order, which a real crystal may have lost at 300 K. Another order, even of nearly the same energy, can halve or double a heavy mass.", "In reality an actinide's 5f bands are much changed by spin–orbit coupling and by correlation, which are left out, so the figures for any edge that is made of them are only a rough guide.", "The remaining notes are on the crystal's structure and ground state.", "A partly filled 5f shell has several states in r²SCAN, and a calculation can end in one that is up to 0.1 eV per atom above the lowest, with another gap and another ranking of the magnetic orders.", "r²SCAN puts the filled 5f levels of plutonium too high and the empty ones too low, so the real gap may be much wider than r²SCAN's.", "r²SCAN can choose the wrong magnetic order, or give one to a crystal that really has none."], "caution": "Some of these results are doubtful; see the notes after them.", "structure": {"origin_choice": 2, "cell": {"a": 3.923, "c": 5.48}, "sites": [["Pu", "2c", 0.25, 0.25, 0.2267], ["O", "2a", 0.75, 0.25, 0], ["H", "2b", 0.75, 0.25, 0.5]], "relaxed_in": "r²SCAN", "starting_structure": "a calculated one, made by putting other elements into a structure from the Materials Project or the Crystallography Open Database and relaxing it with the learned potential PET-OMat"}, "values": {"electron_mass_mₑ": 2.5, "electron_masses_by_direction_mₑ": {"in the ab plane": 3.2, "along c": 1.8}, "electron_density_of_states_mass_mₑ": 4.3, "effective_density_of_conduction_states_at_300_K_per_cm3": 2.2e+20, "distance_to_the_next_conduction_band_of_its_spin_eV": 0.16, "hole_mass_mₑ": 2.3, "hole_masses_by_direction_mₑ": {"in the ab plane": 2.8, "along c": 1.7}, "hole_density_of_states_mass_mₑ": 5.5, "effective_density_of_valence_states_at_300_K_per_cm3": 3.2e+20, "distance_to_the_next_valence_band_of_its_spin_eV": 0.02}, "ground_state": {"method": "r²SCAN", "program": "dft", "energy_above_hull_meV_per_atom": 29, "magnetic_order": "antiferromagnetic"}, "notes_on_the_results": {"notes": ["The gap of these bands, 0.32 eV, is well under HSE06's, 2.22, so their edges may be other states than the real ones, or have other shapes.", "The magnetic cell is twice as large as the crystal's primitive cell. That folds the bands, so the next band can be the same one, brought from another wavevector.", "The remaining notes are on the crystal's structure and ground state.", "The crystal lies 29 meV per atom above another structure of this formula, one from Alexandria in space group F-43m.", "The ground state's moments on plutonium are the spins alone, without the orbital moments that spin–orbit coupling brings. The real moments on plutonium, and their order, may be quite different, or they may vanish.", "In its magnetic order, a distortion strains the crystal by up to 0.8% and shifts atoms by up to 0.03 Å, which is averaged out in the structure that is given."]}, "run_times": {"this_property": ["r²SCAN single point with band energies, 6 runs (12 atoms, 240 k-points, spin-polarised): from 71 s (bands at 1 k-point) to 97 s (bands at 259 k-points) on 16 vCPUs (Intel Xeon), summing to 7.9 min.", "BoltzTraP2, band interpolation and Boltzmann transport (12 atoms, 14 bands, 595 irreducible k-points): 18 s on 4 vCPUs (Intel Xeon).", "Together these used 2.1 vCPU-hours."]}}